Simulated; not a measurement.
{"material": "amorphous SiZnO₃ on 4H-SiC", "family": "amorphous insulators on GaN and silicon carbide", "design": {"channel": "4H-SiC", "host": "Si", "guest": "Zn", "share": 0.5, "nitrogen": 0}, "what": "one periodic stack of amorphous SiZnO₃ and 4H-SiC(0001), with two interfaces", "formula": "Zn23C120H24O81Si143", "method": "Quenched from the melt with the learned potential PET-MAD, and partly relaxed in r²SCAN with the channel's inner planes held. The barriers use this stack's line-up, HSE06 edges for the channel, and dielectric-dependent PBE0 edges for the vibrating glass. The channel is two mirrored halves, whose backs are capped with hydrogen and face each other across a gap.", "check_against_measurements": {"summary": "Barriers for holes were compared with 18 photoemission values from three groups, mostly of simple oxides on GaN. A change of insulator within one group's values was 0.63 eV off, against 1.03 eV for predicting no change, but among the metal oxides alone it was hardly better than predicting no change. Barriers for electrons failed the same check (1.6 eV off, no better than no change), and oxynitrides, the interface's own dipole and the other properties are unchecked.", "properties": {"barrier for holes": {"bar": "missed, with an error in a change of 0.63 eV, where 0.5 was allowed and predicting no change gives 1.03", "least_change_taken_as_resolved": "0.65 eV"}}, "failed": {"barrier for electrons": "an error in a change of 1.63 eV, against a bar of 0.50 and 1.60 for predicting no change"}}, "known_limit": "Against 12 measured cases on GaN and SiC, ten of this method's conduction edges were within about 0.8 eV, as often high as low. MgO's was about 3 eV too low, and that of an oxide of Al and Ti 1.5 eV too high. So a change in the barrier for electrons between insulators was no better than predicting none.", "caveats": ["By our own rule, a cell is partly crystallised if its cations' strongest Bragg peak is over half a perfect crystal's. Glassy ones have 0.15 to 0.4 of it, and some lie between.", "The hybrid's gaps of these glasses can miss those of real films by about 2 eV either way. Silica's is 9.9 eV against a measured 8.9 (Afanas'ev and Stesmans, 2000), and MgO's barriers on GaN are 2.3 eV for holes and 0.1 for electrons, against a measured 1.2 and 2.8 (Supardan and colleagues, 2019)."], "against_photoemission": "This very pair wasn't compared. In the check's SiO₂ on 4H-SiC, the insulator's conduction edge over the channel's valence edge is 0.13 eV above one group's measured value, and the barrier for holes is 0.88 eV above one group's measured value. This design may miss by another amount.", "quench_ps": 14.4, "partly_crystallised": false, "strongest_bragg_peak_of_the_cations": 0.17, "barriers_ev": {"electrons": 0.586, "holes": 2.682}, "r2scan_gap_at_one_k_point_ev": 2.647, "largest_force_left_ev_angstrom": 0.053, "structure_from_learned_potential": {"lattice_angstrom": [[9.228, 5.328, 0.0], [-9.228, 5.328, 0.0], [0.0, 0.0, 47.224]], "sites_fractional": [["Si", 0.9988, 0.5027, 0.5796], ["Si", 0.1677, 0.8354, 0.5814], ["Si", 0.0019, 0.0044, 0.5792], ["Si", 0.167, 0.3359, 0.5801], ["Si", 0.3363, 0.6694, 0.5801], ["Si", 0.3332, 0.1679, 0.5804], ["Si", 0.5008, 0.5027, 0.5805], ["Si", 0.67, 0.8368, 0.5799], ["Si", 0.5014, 0.0028, 0.5826], ["Si", 0.6681, 0.3369, 0.5798], ["Si", 0.8355, 0.6714, 0.5782], ["Si", 0.8356, 0.1691, 0.5822], ["C", 0.1671, 0.6686, 0.5679], ["C", 0.3336, 0.0006, 0.5679], ["C", 0.1689, 0.1704, 0.5665], ["C", 0.3345, 0.5021, 0.5667], ["C", 0.5023, 0.8371, 0.5674], ["C", 0.5008, 0.3352, 0.5674], ["C", 0.6675, 0.6684, 0.5667], ["C", 0.8346, 0.0043, 0.5668], ["C", 0.6686, 0.1692, 0.5684], ["C", 0.834, 0.5028, 0.5659], ["C", 0.0033, 0.8366, 0.5667], ["C", 0.9994, 0.3362, 0.5677], ["Si", 0.1667, 0.6671, 0.5272], ["Si", 0.3333, 0.9998, 0.5276], ["Si", 0.1672, 0.1675, 0.5269], ["Si", 0.3336, 0.5003, 0.527], ["Si", 0.5005, 0.8344, 0.5274], ["Si", 0.4999, 0.3335, 0.5272], ["Si", 0.6664, 0.6668, 0.5268], ["Si", 0.8332, 0.0011, 0.5271], ["Si", 0.6669, 0.1666, 0.5277], ["Si", 0.8334, 0.5001, 0.5264], ["Si", 0.001, 0.834, 0.5268], ["Si", 0.9995, 0.3335, 0.5273], ["C", 0.1667, 0.5, 0.5138], ["C", 0.3333, 0.8333, 0.5138], ["C", 0.1667, 1.0, 0.5138], ["C", 0.3333, 0.3333, 0.5138], ["C", 0.5, 0.6667, 0.5138], ["C", 0.5, 0.1667, 0.5138], ["C", 0.6667, 0.5, 0.5138], ["C", 0.8333, 0.8333, 0.5138], ["C", 0.6667, 1.0, 0.5138], ["C", 0.8333, 0.3333, 0.5138], ["C", 0.0, 0.6667, 0.5138], ["C", 0.0, 0.1667, 0.5138], ["Si", 0.1667, 0.5, 0.4737], ["Si", 0.3333, 0.8333, 0.4737], ["Si", 0.1667, 1.0, 0.4737], ["Si", 0.3333, 0.3333, 0.4737], ["Si", 0.5, 0.6667, 0.4737], ["Si", 0.5, 0.1667, 0.4737], ["Si", 0.6667, 0.5, 0.4737], ["Si", 0.8333, 0.8333, 0.4737], ["Si", 0.6667, 1.0, 0.4737], ["Si", 0.8333, 0.3333, 0.4737], ["Si", 0.0, 0.6667, 0.4737], ["Si", 0.0, 0.1667, 0.4737], ["C", 0.1667, 0.6667, 0.4603], ["C", 0.3333, 0.0, 0.4603], ["C", 0.1667, 0.1667, 0.4603], ["C", 0.3333, 0.5, 0.4603], ["C", 0.5, 0.8333, 0.4603], ["C", 0.5, 0.3333, 0.4603], ["C", 0.6667, 0.6667, 0.4603], ["C", 0.8333, 0.0, 0.4603], ["C", 0.6667, 0.1667, 0.4603], ["C", 0.8333, 0.5, 0.4603], ["C", 0.0, 0.8333, 0.4603], ["C", 0.0, 0.3333, 0.4603], ["Si", 0.1667, 0.6667, 0.4203], ["Si", 0.3333, 0.0, 0.4203], ["Si", 0.1667, 0.1667, 0.4203], ["Si", 0.3333, 0.5, 0.4203], ["Si", 0.5, 0.8333, 0.4203], ["Si", 0.5, 0.3333, 0.4203], ["Si", 0.6667, 0.6667, 0.4203], ["Si", 0.8333, 0.0, 0.4203], ["Si", 0.6667, 0.1667, 0.4203], ["Si", 0.8333, 0.5, 0.4203], ["Si", 0.0, 0.8333, 0.4203], ["Si", 0.0, 0.3333, 0.4203], ["C", 1.0, 0.5, 0.4071], ["C", 0.1667, 0.8333, 0.4071], ["C", 0.0, 0.0, 0.4071], ["C", 0.1667, 0.3333, 0.4071], ["C", 0.3333, 0.6667, 0.4071], ["C", 0.3333, 0.1667, 0.4071], ["C", 0.5, 0.5, 0.4071], ["C", 0.6667, 0.8333, 0.4071], ["C", 0.5, 1.0, 0.4071], ["C", 0.6667, 0.3333, 0.4071], ["C", 0.8333, 0.6667, 0.4071], ["C", 0.8333, 0.1667, 0.4071], ["Si", 1.0, 0.5, 0.367], ["Si", 0.1667, 0.8333, 0.367], ["Si", 0.0, 0.0, 0.367], ["Si", 0.1667, 0.3333, 0.367], ["Si", 0.3333, 0.6667, 0.367], ["Si", 0.3333, 0.1667, 0.367], ["Si", 0.5, 0.5, 0.367], ["Si", 0.6667, 0.8333, 0.367], ["Si", 0.5, 1.0, 0.367], ["Si", 0.6667, 0.3333, 0.367], ["Si", 0.8333, 0.6667, 0.367], ["Si", 0.8333, 0.1667, 0.367], ["C", 0.1667, 0.6667, 0.3537], ["C", 0.3333, 0.0, 0.3537], ["C", 0.1667, 0.1667, 0.3537], ["C", 0.3333, 0.5, 0.3537], ["C", 0.5, 0.8333, 0.3537], ["C", 0.5, 0.3333, 0.3537], ["C", 0.6667, 0.6667, 0.3537], ["C", 0.8333, 0.0, 0.3537], ["C", 0.6667, 0.1667, 0.3537], ["C", 0.8333, 0.5, 0.3537], ["C", 0.0, 0.8333, 0.3537], ["C", 0.0, 0.3333, 0.3537], ["H", 0.1667, 0.6667, 0.331], ["H", 0.3333, 0.0, 0.331], ["H", 0.1667, 0.1667, 0.331], ["H", 0.3333, 0.5, 0.331], ["H", 0.5, 0.8333, 0.331], ["H", 0.5, 0.3333, 0.331], ["H", 0.6667, 0.6667, 0.331], ["H", 0.8333, 0.0, 0.331], ["H", 0.6667, 0.1667, 0.331], ["H", 0.8333, 0.5, 0.331], ["H", 0.0, 0.8333, 0.331], ["H", 0.0, 0.3333, 0.331], ["Si", 0.9996, 0.5031, 0.0017], ["Si", 0.1645, 0.835, 0.9981], ["Si", 0.9944, 0.0004, 0.001], ["Si", 0.1618, 0.3329, 0.0007], ["Si", 0.3298, 0.6637, 0.9987], ["Si", 0.3272, 0.174, 0.9973], ["Si", 0.504, 0.505, 0.9987], ["Si", 0.6656, 0.8355, 0.0013], ["Si", 0.499, 0.9997, 0.9981], ["Si", 0.6694, 0.3363, 0.9998], ["Si", 0.8331, 0.6671, 0.0007], ["Si", 0.831, 0.1663, 0.0013], ["C", 0.1663, 0.6699, 0.0131], ["C", 0.3321, 0.005, 0.0104], ["C", 0.1628, 0.1666, 0.0134], ["C", 0.3331, 0.4984, 0.0127], ["C", 0.4965, 0.8329, 0.0127], ["C", 0.4993, 0.3343, 0.0115], ["C", 0.6675, 0.669, 0.0134], ["C", 0.8312, 0.0014, 0.0153], ["C", 0.664, 0.1671, 0.0127], ["C", 0.8325, 0.5012, 0.0147], ["C", 0.9993, 0.835, 0.0128], ["C", 0.9977, 0.3352, 0.0136], ["Si", 0.1669, 0.6678, 0.0531], ["Si", 0.3331, 0.0012, 0.0521], ["Si", 0.1664, 0.1666, 0.0534], ["Si", 0.3337, 0.4999, 0.0529], ["Si", 0.4991, 0.8333, 0.0529], ["Si", 0.4995, 0.3332, 0.0525], ["Si", 0.6666, 0.6669, 0.0534], ["Si", 0.833, 0.0001, 0.0542], ["Si", 0.6658, 0.1664, 0.0531], ["Si", 0.8331, 0.5001, 0.054], ["Si", 0.0, 0.8335, 0.0531], ["Si", 0.9997, 0.3336, 0.0537], ["C", 0.1667, 0.5, 0.0665], ["C", 0.3333, 0.8333, 0.0665], ["C", 0.1667, 1.0, 0.0665], ["C", 0.3333, 0.3333, 0.0665], ["C", 0.5, 0.6667, 0.0665], ["C", 0.5, 0.1667, 0.0665], ["C", 0.6667, 0.5, 0.0665], ["C", 0.8333, 0.8333, 0.0665], ["C", 0.6667, 1.0, 0.0665], ["C", 0.8333, 0.3333, 0.0665], ["C", 0.0, 0.6667, 0.0665], ["C", 0.0, 0.1667, 0.0665], ["Si", 0.1667, 0.5, 0.1066], ["Si", 0.3333, 0.8333, 0.1066], ["Si", 0.1667, 1.0, 0.1066], ["Si", 0.3333, 0.3333, 0.1066], ["Si", 0.5, 0.6667, 0.1066], ["Si", 0.5, 0.1667, 0.1066], ["Si", 0.6667, 0.5, 0.1066], ["Si", 0.8333, 0.8333, 0.1066], ["Si", 0.6667, 1.0, 0.1066], ["Si", 0.8333, 0.3333, 0.1066], ["Si", 0.0, 0.6667, 0.1066], ["Si", 0.0, 0.1667, 0.1066], ["C", 0.1667, 0.6667, 0.12], ["C", 0.3333, 0.0, 0.12], ["C", 0.1667, 0.1667, 0.12], ["C", 0.3333, 0.5, 0.12], ["C", 0.5, 0.8333, 0.12], ["C", 0.5, 0.3333, 0.12], ["C", 0.6667, 0.6667, 0.12], ["C", 0.8333, 0.0, 0.12], ["C", 0.6667, 0.1667, 0.12], ["C", 0.8333, 0.5, 0.12], ["C", 0.0, 0.8333, 0.12], ["C", 0.0, 0.3333, 0.12], ["Si", 0.1667, 0.6667, 0.16], ["Si", 0.3333, 0.0, 0.16], ["Si", 0.1667, 0.1667, 0.16], ["Si", 0.3333, 0.5, 0.16], ["Si", 0.5, 0.8333, 0.16], ["Si", 0.5, 0.3333, 0.16], ["Si", 0.6667, 0.6667, 0.16], ["Si", 0.8333, 0.0, 0.16], ["Si", 0.6667, 0.1667, 0.16], ["Si", 0.8333, 0.5, 0.16], ["Si", 0.0, 0.8333, 0.16], ["Si", 0.0, 0.3333, 0.16], ["C", 1.0, 0.5, 0.1732], ["C", 0.1667, 0.8333, 0.1732], ["C", 0.0, 0.0, 0.1732], ["C", 0.1667, 0.3333, 0.1732], ["C", 0.3333, 0.6667, 0.1732], ["C", 0.3333, 0.1667, 0.1732], ["C", 0.5, 0.5, 0.1732], ["C", 0.6667, 0.8333, 0.1732], ["C", 0.5, 1.0, 0.1732], ["C", 0.6667, 0.3333, 0.1732], ["C", 0.8333, 0.6667, 0.1732], ["C", 0.8333, 0.1667, 0.1732], ["Si", 1.0, 0.5, 0.2133], ["Si", 0.1667, 0.8333, 0.2133], ["Si", 0.0, 0.0, 0.2133], ["Si", 0.1667, 0.3333, 0.2133], ["Si", 0.3333, 0.6667, 0.2133], ["Si", 0.3333, 0.1667, 0.2133], ["Si", 0.5, 0.5, 0.2133], ["Si", 0.6667, 0.8333, 0.2133], ["Si", 0.5, 1.0, 0.2133], ["Si", 0.6667, 0.3333, 0.2133], ["Si", 0.8333, 0.6667, 0.2133], ["Si", 0.8333, 0.1667, 0.2133], ["C", 0.1667, 0.6667, 0.2266], ["C", 0.3333, 0.0, 0.2266], ["C", 0.1667, 0.1667, 0.2266], ["C", 0.3333, 0.5, 0.2266], ["C", 0.5, 0.8333, 0.2266], ["C", 0.5, 0.3333, 0.2266], ["C", 0.6667, 0.6667, 0.2266], ["C", 0.8333, 0.0, 0.2266], ["C", 0.6667, 0.1667, 0.2266], ["C", 0.8333, 0.5, 0.2266], ["C", 0.0, 0.8333, 0.2266], ["C", 0.0, 0.3333, 0.2266], ["H", 0.1667, 0.6667, 0.2493], ["H", 0.3333, 0.0, 0.2493], ["H", 0.1667, 0.1667, 0.2493], ["H", 0.3333, 0.5, 0.2493], ["H", 0.5, 0.8333, 0.2493], ["H", 0.5, 0.3333, 0.2493], ["H", 0.6667, 0.6667, 0.2493], ["H", 0.8333, 0.0, 0.2493], ["H", 0.6667, 0.1667, 0.2493], ["H", 0.8333, 0.5, 0.2493], ["H", 0.0, 0.8333, 0.2493], ["H", 0.0, 0.3333, 0.2493], ["O", 0.2644, 0.491, 0.7144], ["O", 0.3169, 0.8174, 0.6705], ["O", 0.7087, 0.0207, 0.7701], ["O", 0.0518, 0.8582, 0.9125], ["O", 0.7413, 0.6028, 0.7794], ["Zn", 0.7317, 0.65, 0.7422], ["Zn", 0.2291, 0.6773, 0.88], ["Si", 0.9273, 0.4795, 0.8916], ["O", 0.2628, 0.3221, 0.6703], ["O", 0.6912, 0.3671, 0.6148], ["O", 0.095, 0.8862, 0.8415], ["O", 0.3751, 0.6245, 0.8781], ["Si", 0.5078, 0.5021, 0.9305], ["Zn", 0.7352, 0.0631, 0.8897], ["O", 0.2495, 0.0183, 0.6725], ["Zn", 0.1721, 0.5506, 0.939], ["O", 0.7421, 0.7251, 0.825], ["Si", 0.8892, 0.6185, 0.6894], ["O", 0.9098, 0.1391, 0.8689], ["O", 0.8941, 0.5048, 0.7106], ["O", 0.1422, 0.3189, 0.966], ["O", 0.6342, 0.7565, 0.7453], ["O", 0.9077, 0.1827, 0.6757], ["Zn", 0.6329, 0.2961, 0.9024], ["O", 0.4292, 0.6118, 0.6711], ["O", 0.4518, 0.6649, 0.8166], ["O", 0.3376, 0.9883, 0.9232], ["O", 0.3052, 0.1992, 0.9627], ["O", 0.4746, 0.8345, 0.9179], ["O", 0.5797, 0.6571, 0.9147], ["Zn", 0.0251, 0.8706, 0.6379], ["Si", 0.0643, 0.7187, 0.8413], ["Zn", 0.0136, 0.3143, 0.6418], ["Si", 0.0908, 0.9874, 0.8156], ["O", 0.8849, 0.2716, 0.7278], ["Si", 0.8294, 0.5123, 0.6268], ["O", 0.686, 0.347, 0.7429], ["O", 0.8385, 0.6473, 0.9661], ["Si", 0.9754, 0.1954, 0.8373], ["O", 0.3309, 0.8316, 0.7731], ["O", 0.1825, 0.712, 0.9174], ["Zn", 0.7794, 0.8502, 0.6893], ["O", 0.8278, 0.1462, 0.9668], ["Si", 0.4832, 0.9814, 0.9297], ["Zn", 0.5611, 0.568, 0.8043], ["O", 0.0749, 0.1757, 0.717], ["Zn", 0.6853, 0.0946, 0.6724], ["O", 0.7926, 0.343, 0.8778], ["Si", 0.6992, 0.0965, 0.8001], ["O", 0.5511, 0.3948, 0.9169], ["O", 0.4698, 0.3115, 0.7747], ["Zn", 0.3149, 0.5007, 0.8386], ["Si", 0.2203, 0.8693, 0.6882], ["O", 0.1645, 0.3353, 0.6144], ["Zn", 0.6326, 0.8205, 0.8358], ["O", 0.8582, 0.1926, 0.8147], ["Si", 0.1755, 0.8503, 0.9292], ["Zn", 0.8337, 0.9929, 0.6367], ["O", 0.1314, 0.1846, 0.9161], ["Zn", 0.5126, 0.6845, 0.6343], ["O", 0.0501, 0.7494, 0.681], ["O", 0.9979, 0.0003, 0.6132], ["O", 0.4981, 0.5057, 0.6152], ["O", 0.5091, 0.0009, 0.9638], ["Si", 0.228, 0.2715, 0.9432], ["O", 0.2517, 0.1022, 0.8042], ["O", 0.3399, 0.6719, 0.6145], ["Zn", 0.3338, 0.3363, 0.6325], ["Si", 0.3805, 0.9201, 0.7451], ["O", 0.8459, 0.6628, 0.6136], ["Si", 0.3285, 0.2743, 0.7949], ["O", 0.8219, 0.5324, 0.66], ["O", 0.5883, 0.9669, 0.8203], ["O", 0.0033, 0.623, 0.8707], ["O", 0.7922, 0.6821, 0.7034], ["O", 0.8473, 0.1703, 0.6172], ["Si", 0.6616, 0.9153, 0.7432], ["O", 0.9813, 0.8702, 0.7919], ["O", 0.9716, 0.0021, 0.9663], ["Zn", 0.0844, 0.2946, 0.8889], ["O", 0.7928, 0.9982, 0.719], ["Si", 0.8531, 0.7115, 0.8034], ["O", 0.6367, 0.8604, 0.8751], ["O", 0.6856, 0.8556, 0.9669], ["O", 0.9399, 0.6361, 0.8174], ["O", 0.5101, 0.8979, 0.7277], ["O", 0.8633, 0.5199, 0.9198], ["Zn", 0.2021, 0.6651, 0.6412], ["Si", 0.5169, 0.7417, 0.8963], ["Zn", 0.2085, 0.3495, 0.7414], ["O", 0.4562, 0.0931, 0.7478], ["O", 0.9778, 0.5076, 0.616], ["O", 0.217, 0.3045, 0.7778], ["O", 0.9868, 0.5041, 0.9663], ["Si", 0.843, 0.5079, 0.9532], ["O", 0.6486, 0.9025, 0.6684], ["Si", 0.8241, 0.0012, 0.9543], ["O", 0.3202, 0.6515, 0.9653], ["Zn", 0.38, 0.7997, 0.8095], ["O", 0.6392, 0.2046, 0.7914], ["O", 0.0565, 0.4476, 0.9029], ["Zn", 0.4661, 0.7897, 0.6899], ["Zn", 0.3529, 0.0215, 0.6365], ["O", 0.6775, 0.8329, 0.6143], ["O", 0.702, 0.3598, 0.9652], ["O", 0.2205, 0.7267, 0.8387], ["Si", 0.5632, 0.2379, 0.7651], ["O", 0.1555, 0.8347, 0.9639], ["O", 0.5001, 0.01, 0.6168], ["Zn", 0.986, 0.9816, 0.9104], ["O", 0.3338, 0.1705, 0.6152], ["O", 0.2525, 0.8748, 0.7214], ["Si", 0.7795, 0.334, 0.7171], ["O", 0.6779, 0.2414, 0.6912], ["Zn", 0.1342, 0.1174, 0.6816], ["Si", 0.2711, 0.4745, 0.681], ["O", 0.951, 0.9487, 0.6662], ["O", 0.1186, 0.3501, 0.846], ["O", 0.1648, 0.8318, 0.6173], ["O", 0.6132, 0.1114, 0.9119], ["O", 0.0181, 0.0791, 0.8259], ["O", 0.3312, 0.4277, 0.9281], ["O", 0.4044, 0.3889, 0.8208], ["Si", 0.9231, 0.1654, 0.7098], ["O", 0.1436, 0.4889, 0.6635], ["O", 0.5299, 0.52, 0.9649], ["O", 0.8263, 0.0018, 0.9207]]}, "structure_after_r2scan": {"lattice_angstrom": [[9.228, 5.328, 0.0], [-9.228, 5.328, 0.0], [0.0, 0.0, 47.224]], "sites_fractional": [["Si", 0.9989, 0.5005, 0.5793], ["Si", 0.1673, 0.8328, 0.5812], ["Si", 0.0025, 0.0031, 0.5791], ["Si", 0.1672, 0.3343, 0.5799], ["Si", 0.3361, 0.6674, 0.5803], ["Si", 0.3332, 0.1658, 0.5805], ["Si", 0.5004, 0.5012, 0.5807], ["Si", 0.6699, 0.8346, 0.5799], ["Si", 0.5015, 0.0007, 0.583], ["Si", 0.667, 0.3342, 0.5795], ["Si", 0.8344, 0.6686, 0.5779], ["Si", 0.8347, 0.1663, 0.5819], ["C", 0.167, 0.6665, 0.5679], ["C", 0.3339, 0.9988, 0.568], ["C", 0.169, 0.1687, 0.5665], ["C", 0.3344, 0.5008, 0.5668], ["C", 0.5022, 0.8354, 0.5676], ["C", 0.5003, 0.3335, 0.5675], ["C", 0.6672, 0.6666, 0.5667], ["C", 0.8347, 0.0021, 0.5668], ["C", 0.6679, 0.1669, 0.5685], ["C", 0.8338, 0.5008, 0.5659], ["C", 0.0023, 0.8344, 0.5668], ["C", 0.9992, 0.3341, 0.5677], ["Si", 0.1668, 0.6667, 0.5272], ["Si", 0.3334, 0.9995, 0.5276], ["Si", 0.1674, 0.1672, 0.5269], ["Si", 0.3337, 0.5001, 0.5271], ["Si", 0.5005, 0.8341, 0.5275], ["Si", 0.4997, 0.3332, 0.5272], ["Si", 0.6662, 0.6664, 0.5268], ["Si", 0.8332, 0.0007, 0.527], ["Si", 0.6666, 0.166, 0.5277], ["Si", 0.8333, 0.4998, 0.5263], ["Si", 0.0008, 0.8337, 0.5268], ["Si", 0.9995, 0.3332, 0.5272], ["C", 0.1667, 0.5, 0.5138], ["C", 0.3333, 0.8333, 0.5138], ["C", 0.1667, 1.0, 0.5138], ["C", 0.3333, 0.3333, 0.5138], ["C", 0.5, 0.6667, 0.5138], ["C", 0.5, 0.1667, 0.5138], ["C", 0.6667, 0.5, 0.5138], ["C", 0.8333, 0.8333, 0.5138], ["C", 0.6667, 1.0, 0.5138], ["C", 0.8333, 0.3333, 0.5138], ["C", 0.0, 0.6667, 0.5138], ["C", 0.0, 0.1667, 0.5138], ["Si", 0.1667, 0.5, 0.4737], ["Si", 0.3333, 0.8333, 0.4737], ["Si", 0.1667, 1.0, 0.4737], ["Si", 0.3333, 0.3333, 0.4737], ["Si", 0.5, 0.6667, 0.4737], ["Si", 0.5, 0.1667, 0.4737], ["Si", 0.6667, 0.5, 0.4737], ["Si", 0.8333, 0.8333, 0.4737], ["Si", 0.6667, 1.0, 0.4737], ["Si", 0.8333, 0.3333, 0.4737], ["Si", 0.0, 0.6667, 0.4737], ["Si", 0.0, 0.1667, 0.4737], ["C", 0.1667, 0.6667, 0.4603], ["C", 0.3333, 0.0, 0.4603], ["C", 0.1667, 0.1667, 0.4603], ["C", 0.3333, 0.5, 0.4603], ["C", 0.5, 0.8333, 0.4603], ["C", 0.5, 0.3333, 0.4603], ["C", 0.6667, 0.6667, 0.4603], ["C", 0.8333, 0.0, 0.4603], ["C", 0.6667, 0.1667, 0.4603], ["C", 0.8333, 0.5, 0.4603], ["C", 0.0, 0.8333, 0.4603], ["C", 0.0, 0.3333, 0.4603], ["Si", 0.1667, 0.6667, 0.4203], ["Si", 0.3333, 0.0, 0.4203], ["Si", 0.1667, 0.1667, 0.4203], ["Si", 0.3333, 0.5, 0.4203], ["Si", 0.5, 0.8333, 0.4203], ["Si", 0.5, 0.3333, 0.4203], ["Si", 0.6667, 0.6667, 0.4203], ["Si", 0.8333, 0.0, 0.4203], ["Si", 0.6667, 0.1667, 0.4203], ["Si", 0.8333, 0.5, 0.4203], ["Si", 0.0, 0.8333, 0.4203], ["Si", 0.0, 0.3333, 0.4203], ["C", 1.0, 0.5, 0.4071], ["C", 0.1667, 0.8333, 0.4071], ["C", 0.0, 0.0, 0.4071], ["C", 0.1667, 0.3333, 0.4071], ["C", 0.3333, 0.6667, 0.4071], ["C", 0.3333, 0.1667, 0.4071], ["C", 0.5, 0.5, 0.4071], ["C", 0.6667, 0.8333, 0.4071], ["C", 0.5, 1.0, 0.4071], ["C", 0.6667, 0.3333, 0.4071], ["C", 0.8333, 0.6667, 0.4071], ["C", 0.8333, 0.1667, 0.4071], ["Si", 1.0, 0.5, 0.367], ["Si", 0.1667, 0.8333, 0.367], ["Si", 0.0, 0.0, 0.367], ["Si", 0.1667, 0.3333, 0.367], ["Si", 0.3333, 0.6667, 0.367], ["Si", 0.3333, 0.1667, 0.367], ["Si", 0.5, 0.5, 0.367], ["Si", 0.6667, 0.8333, 0.367], ["Si", 0.5, 1.0, 0.367], ["Si", 0.6667, 0.3333, 0.367], ["Si", 0.8333, 0.6667, 0.367], ["Si", 0.8333, 0.1667, 0.367], ["C", 0.1667, 0.6667, 0.3537], ["C", 0.3333, 0.0, 0.3537], ["C", 0.1667, 0.1667, 0.3537], ["C", 0.3333, 0.5, 0.3537], ["C", 0.5, 0.8333, 0.3537], ["C", 0.5, 0.3333, 0.3537], ["C", 0.6667, 0.6667, 0.3537], ["C", 0.8333, 0.0, 0.3537], ["C", 0.6667, 0.1667, 0.3537], ["C", 0.8333, 0.5, 0.3537], ["C", 0.0, 0.8333, 0.3537], ["C", 0.0, 0.3333, 0.3537], ["H", 0.1667, 0.6667, 0.331], ["H", 0.3333, 0.0, 0.331], ["H", 0.1667, 0.1667, 0.331], ["H", 0.3333, 0.5, 0.331], ["H", 0.5, 0.8333, 0.331], ["H", 0.5, 0.3333, 0.331], ["H", 0.6667, 0.6667, 0.331], ["H", 0.8333, 0.0, 0.331], ["H", 0.6667, 0.1667, 0.331], ["H", 0.8333, 0.5, 0.331], ["H", 0.0, 0.8333, 0.331], ["H", 0.0, 0.3333, 0.331], ["Si", 0.9996, 0.501, 0.002], ["Si", 0.165, 0.8327, 0.9982], ["Si", 0.9947, 0.9981, 0.0012], ["Si", 0.1628, 0.3314, 0.0008], ["Si", 0.3302, 0.6619, 0.9989], ["Si", 0.3273, 0.1708, 0.9978], ["Si", 0.5034, 0.5021, 0.9991], ["Si", 0.665, 0.8333, 0.0014], ["Si", 0.499, 0.9973, 0.9983], ["Si", 0.6691, 0.3339, 0.0001], ["Si", 0.833, 0.6646, 0.0006], ["Si", 0.8311, 0.1645, 0.0012], ["C", 0.1663, 0.668, 0.0131], ["C", 0.3323, 0.0027, 0.0105], ["C", 0.1628, 0.1648, 0.0135], ["C", 0.3334, 0.4969, 0.0128], ["C", 0.4965, 0.8312, 0.0128], ["C", 0.4993, 0.3321, 0.0117], ["C", 0.6674, 0.6671, 0.0133], ["C", 0.8313, 0.9995, 0.0152], ["C", 0.664, 0.165, 0.0126], ["C", 0.8325, 0.4994, 0.0148], ["C", 0.9995, 0.8329, 0.0126], ["C", 0.9981, 0.3333, 0.0135], ["Si", 0.1668, 0.6674, 0.0531], ["Si", 0.3332, 0.0008, 0.0521], ["Si", 0.1663, 0.1662, 0.0533], ["Si", 0.3337, 0.4994, 0.0529], ["Si", 0.499, 0.8329, 0.0529], ["Si", 0.4994, 0.3326, 0.0526], ["Si", 0.6668, 0.6667, 0.0533], ["Si", 0.833, 0.9999, 0.0541], ["Si", 0.6657, 0.166, 0.053], ["Si", 0.8331, 0.4999, 0.0539], ["Si", 0.9999, 0.833, 0.053], ["Si", 0.9997, 0.3332, 0.0536], ["C", 0.1667, 0.5, 0.0665], ["C", 0.3333, 0.8333, 0.0665], ["C", 0.1667, 1.0, 0.0665], ["C", 0.3333, 0.3333, 0.0665], ["C", 0.5, 0.6667, 0.0665], ["C", 0.5, 0.1667, 0.0665], ["C", 0.6667, 0.5, 0.0665], ["C", 0.8333, 0.8333, 0.0665], ["C", 0.6667, 1.0, 0.0665], ["C", 0.8333, 0.3333, 0.0665], ["C", 0.0, 0.6667, 0.0665], ["C", 0.0, 0.1667, 0.0665], ["Si", 0.1667, 0.5, 0.1066], ["Si", 0.3333, 0.8333, 0.1066], ["Si", 0.1667, 1.0, 0.1066], ["Si", 0.3333, 0.3333, 0.1066], ["Si", 0.5, 0.6667, 0.1066], ["Si", 0.5, 0.1667, 0.1066], ["Si", 0.6667, 0.5, 0.1066], ["Si", 0.8333, 0.8333, 0.1066], ["Si", 0.6667, 1.0, 0.1066], ["Si", 0.8333, 0.3333, 0.1066], ["Si", 0.0, 0.6667, 0.1066], ["Si", 0.0, 0.1667, 0.1066], ["C", 0.1667, 0.6667, 0.12], ["C", 0.3333, 0.0, 0.12], ["C", 0.1667, 0.1667, 0.12], ["C", 0.3333, 0.5, 0.12], ["C", 0.5, 0.8333, 0.12], ["C", 0.5, 0.3333, 0.12], ["C", 0.6667, 0.6667, 0.12], ["C", 0.8333, 0.0, 0.12], ["C", 0.6667, 0.1667, 0.12], ["C", 0.8333, 0.5, 0.12], ["C", 0.0, 0.8333, 0.12], ["C", 0.0, 0.3333, 0.12], ["Si", 0.1667, 0.6667, 0.16], ["Si", 0.3333, 0.0, 0.16], ["Si", 0.1667, 0.1667, 0.16], ["Si", 0.3333, 0.5, 0.16], ["Si", 0.5, 0.8333, 0.16], ["Si", 0.5, 0.3333, 0.16], ["Si", 0.6667, 0.6667, 0.16], ["Si", 0.8333, 0.0, 0.16], ["Si", 0.6667, 0.1667, 0.16], ["Si", 0.8333, 0.5, 0.16], ["Si", 0.0, 0.8333, 0.16], ["Si", 0.0, 0.3333, 0.16], ["C", 1.0, 0.5, 0.1732], ["C", 0.1667, 0.8333, 0.1732], ["C", 0.0, 0.0, 0.1732], ["C", 0.1667, 0.3333, 0.1732], ["C", 0.3333, 0.6667, 0.1732], ["C", 0.3333, 0.1667, 0.1732], ["C", 0.5, 0.5, 0.1732], ["C", 0.6667, 0.8333, 0.1732], ["C", 0.5, 1.0, 0.1732], ["C", 0.6667, 0.3333, 0.1732], ["C", 0.8333, 0.6667, 0.1732], ["C", 0.8333, 0.1667, 0.1732], ["Si", 1.0, 0.5, 0.2133], ["Si", 0.1667, 0.8333, 0.2133], ["Si", 0.0, 0.0, 0.2133], ["Si", 0.1667, 0.3333, 0.2133], ["Si", 0.3333, 0.6667, 0.2133], ["Si", 0.3333, 0.1667, 0.2133], ["Si", 0.5, 0.5, 0.2133], ["Si", 0.6667, 0.8333, 0.2133], ["Si", 0.5, 1.0, 0.2133], ["Si", 0.6667, 0.3333, 0.2133], ["Si", 0.8333, 0.6667, 0.2133], ["Si", 0.8333, 0.1667, 0.2133], ["C", 0.1667, 0.6667, 0.2266], ["C", 0.3333, 0.0, 0.2266], ["C", 0.1667, 0.1667, 0.2266], ["C", 0.3333, 0.5, 0.2266], ["C", 0.5, 0.8333, 0.2266], ["C", 0.5, 0.3333, 0.2266], ["C", 0.6667, 0.6667, 0.2266], ["C", 0.8333, 0.0, 0.2266], ["C", 0.6667, 0.1667, 0.2266], ["C", 0.8333, 0.5, 0.2266], ["C", 0.0, 0.8333, 0.2266], ["C", 0.0, 0.3333, 0.2266], ["H", 0.1667, 0.6667, 0.2493], ["H", 0.3333, 0.0, 0.2493], ["H", 0.1667, 0.1667, 0.2493], ["H", 0.3333, 0.5, 0.2493], ["H", 0.5, 0.8333, 0.2493], ["H", 0.5, 0.3333, 0.2493], ["H", 0.6667, 0.6667, 0.2493], ["H", 0.8333, 0.0, 0.2493], ["H", 0.6667, 0.1667, 0.2493], ["H", 0.8333, 0.5, 0.2493], ["H", 0.0, 0.8333, 0.2493], ["H", 0.0, 0.3333, 0.2493], ["O", 0.2504, 0.4631, 0.7143], ["O", 0.3093, 0.7936, 0.671], ["O", 0.7083, 0.0007, 0.769], ["O", 0.0536, 0.8474, 0.9123], ["O", 0.7414, 0.5848, 0.78], ["Zn", 0.7297, 0.6317, 0.7429], ["Zn", 0.2318, 0.6634, 0.8812], ["Si", 0.9266, 0.4673, 0.892], ["O", 0.2515, 0.2996, 0.6694], ["O", 0.6894, 0.3621, 0.6144], ["O", 0.1011, 0.8668, 0.8414], ["O", 0.3772, 0.61, 0.8789], ["Si", 0.5099, 0.4924, 0.931], ["Zn", 0.7328, 0.0479, 0.8895], ["O", 0.2463, 0.998, 0.6733], ["Zn", 0.168, 0.5384, 0.9405], ["O", 0.7432, 0.6969, 0.8269], ["Si", 0.8833, 0.5977, 0.6899], ["O", 0.9072, 0.1245, 0.8687], ["O", 0.8821, 0.4774, 0.7099], ["O", 0.1463, 0.3184, 0.9659], ["O", 0.6284, 0.7333, 0.7454], ["O", 0.8968, 0.1524, 0.6739], ["Zn", 0.6336, 0.2846, 0.9031], ["O", 0.4177, 0.5873, 0.6711], ["O", 0.455, 0.6398, 0.8177], ["O", 0.3391, 0.9768, 0.9226], ["O", 0.3044, 0.1921, 0.9631], ["O", 0.4772, 0.8244, 0.918], ["O", 0.5845, 0.6479, 0.9153], ["Zn", 0.0116, 0.8512, 0.6353], ["Si", 0.0693, 0.6993, 0.8411], ["Zn", 0.0091, 0.2985, 0.641], ["Si", 0.0934, 0.9684, 0.8162], ["O", 0.8816, 0.2469, 0.726], ["Si", 0.8281, 0.5055, 0.6265], ["O", 0.6813, 0.3134, 0.7429], ["O", 0.8384, 0.6427, 0.9659], ["Si", 0.9784, 0.1784, 0.8376], ["O", 0.3266, 0.7991, 0.7733], ["O", 0.1829, 0.7002, 0.918], ["Zn", 0.7689, 0.8223, 0.6877], ["O", 0.8292, 0.1438, 0.9666], ["Si", 0.4846, 0.9713, 0.9299], ["Zn", 0.5622, 0.5396, 0.8063], ["O", 0.0659, 0.1473, 0.7158], ["Zn", 0.6732, 0.0673, 0.669], ["O", 0.7922, 0.3314, 0.878], ["Si", 0.7014, 0.072, 0.7998], ["O", 0.5559, 0.3862, 0.9179], ["O", 0.4751, 0.2914, 0.7759], ["Zn", 0.3143, 0.4797, 0.8398], ["Si", 0.2153, 0.8479, 0.6887], ["O", 0.1657, 0.3336, 0.6143], ["Zn", 0.6356, 0.7959, 0.8366], ["O", 0.8623, 0.1664, 0.8137], ["Si", 0.1772, 0.8403, 0.9293], ["Zn", 0.8386, 0.9867, 0.6361], ["O", 0.1285, 0.1743, 0.917], ["Zn", 0.5127, 0.6852, 0.6352], ["O", 0.0451, 0.7283, 0.6831], ["O", 0.0028, 0.0006, 0.6133], ["O", 0.4984, 0.5049, 0.6154], ["O", 0.5084, 0.9949, 0.9638], ["Si", 0.2286, 0.2645, 0.9435], ["O", 0.2523, 0.0779, 0.8033], ["O", 0.3396, 0.6696, 0.6148], ["Zn", 0.3356, 0.3334, 0.6321], ["Si", 0.3744, 0.8928, 0.7458], ["O", 0.8446, 0.6577, 0.6137], ["Si", 0.3288, 0.2507, 0.7947], ["O", 0.8189, 0.5206, 0.6597], ["O", 0.5922, 0.9402, 0.8197], ["O", 0.0049, 0.6086, 0.8707], ["O", 0.7848, 0.6597, 0.7039], ["O", 0.8441, 0.1637, 0.617], ["Si", 0.6571, 0.8924, 0.7426], ["O", 0.9765, 0.8534, 0.7932], ["O", 0.9711, 0.998, 0.9664], ["Zn", 0.0764, 0.2786, 0.8898], ["O", 0.7842, 0.9716, 0.7177], ["Si", 0.8543, 0.6909, 0.8042], ["O", 0.6379, 0.8456, 0.8752], ["O", 0.6851, 0.8533, 0.9671], ["O", 0.9468, 0.6185, 0.8167], ["O", 0.5041, 0.8742, 0.7279], ["O", 0.8633, 0.5107, 0.9199], ["Zn", 0.1952, 0.644, 0.6413], ["Si", 0.519, 0.7294, 0.8969], ["Zn", 0.1972, 0.3206, 0.7408], ["O", 0.4479, 0.0645, 0.7503], ["O", 0.978, 0.5046, 0.6159], ["O", 0.2191, 0.2798, 0.7768], ["O", 0.9864, 0.5003, 0.9665], ["Si", 0.8424, 0.5028, 0.9533], ["O", 0.6322, 0.8705, 0.6682], ["Si", 0.824, 0.9978, 0.9545], ["O", 0.3204, 0.6478, 0.9655], ["Zn", 0.383, 0.7732, 0.8096], ["O", 0.6395, 0.18, 0.7924], ["O", 0.0546, 0.4348, 0.9037], ["Zn", 0.4538, 0.7619, 0.691], ["Zn", 0.3443, 0.01, 0.6358], ["O", 0.6791, 0.8306, 0.6143], ["O", 0.7026, 0.3554, 0.9655], ["O", 0.2242, 0.7051, 0.8389], ["Si", 0.5621, 0.2114, 0.7661], ["O", 0.1574, 0.8303, 0.9639], ["O", 0.4998, 0.0056, 0.6174], ["Zn", 0.9859, 0.969, 0.9126], ["O", 0.3338, 0.1658, 0.6153], ["O", 0.2485, 0.8528, 0.722], ["Si", 0.7721, 0.3054, 0.7161], ["O", 0.6698, 0.2113, 0.6904], ["Zn", 0.1293, 0.0932, 0.6805], ["Si", 0.2597, 0.4506, 0.6808], ["O", 0.9426, 0.9221, 0.6654], ["O", 0.1168, 0.3363, 0.8462], ["O", 0.1629, 0.8269, 0.617], ["O", 0.6155, 0.1007, 0.9121], ["O", 0.0316, 0.0668, 0.8282], ["O", 0.3339, 0.4173, 0.9275], ["O", 0.3986, 0.3616, 0.8214], ["Si", 0.9145, 0.1372, 0.7081], ["O", 0.1323, 0.4677, 0.6638], ["O", 0.5284, 0.5127, 0.9653], ["O", 0.8266, 0.9939, 0.9209]]}, "definitions": "The barrier for holes is the channel's valence edge less the insulator's, and that for electrons is the insulator's conduction edge less the channel's. By our own rule, the glass's valence edge passes over one filled level for every 20 anions, which in oxides usually puts it 0.2 to 0.7 eV under the highest, and with nitrogen can put it further. Its conduction edge passes over up to as many empty levels that are spread over fewer than ten atoms.", "run_times": ["r²SCAN and HSE06 on the channel's crystal (8 atoms): 8 s on 16 vCPUs (Intel Xeon).", "melt, quench and vibrations of the glass with PET-MAD, 6 runs (125 atoms): 3,108 to 3,259 s each on 4 vCPUs (AMD EPYC).", "r²SCAN relaxation of the glass in the DFT code, 6 runs (125 atoms): 172 to 608 s each on 16 vCPUs (AMD EPYC, Intel Xeon).", "levels of the glass in the DFT code, once with HSE06 and twice with dielectric-dependent PBE0, 6 runs (125 atoms): 510 to 662 s each on 16 vCPUs (AMD EPYC, Intel Xeon).", "melt and quench of the insulator on the channel with PET-MAD, 10 runs (295 atoms): 763 to 2,133 s each on 16 vCPUs (AMD EPYC, Intel Xeon).", "r²SCAN relaxation of the stack in the DFT code, 10 runs (391 atoms): 216 to 434 s each on 16 vCPUs (Intel Xeon)."]}